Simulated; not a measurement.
{"property": "binding energies and charge levels of a defect pair", "host": "monoclinic HfO₂", "formula": "HfO2", "space_group": "P2_1/c", "defect": "Al on a site of Hf next to La on a site of Hf", "symbol": "Al_Hf–La_Hf", "method": "The defects' values and the gaps are calculated by DFT, and not measured. The main ones are the hybrid HSE06's, with PBE0's and r²SCAN's beside them where those were obtained. The program is the DFT code, a plane-wave PAW code, at 420 eV, with one mean-value k-point in each supercell. In every functional the cell is held at r²SCAN's lattice, and the host's sites and the distances between them are r²SCAN's. At each charge r²SCAN relaxed many starts in the small cell (sites, bonds made or broken, spins and random moves), and the best of those in the main cell. HSE06 then relaxed the best few at the charges that might be stable, with further starts where a carrier might settle on one atom. PBE0, whose gap is wider, relaxed HSE06's lowest states again. Charged cells have Kumagai and Oba's correction (Phys. Rev. B 89, 195205), by our own code, with the static permittivity. Band edges are the perfect crystal's in the same functional, a hybrid's from a coarse mesh plus r²SCAN's change to a fine one, and they aren't shifted to the measured gap. As a check of the size, r²SCAN's lowest structures were relaxed again in the large cell. There is no spin–orbit coupling, dispersion term or vibrational energy. Each run's spin is collinear and fixed. Open shells with no net spin were tried only on dangling bonds in a covalent crystal, or where some moments had turned over by themselves. Holes on separate anions were mostly tried only with parallel spins, so their net spin is undecided.", "known_error": "Against 60 measured levels of pairs, most of them in Si and none a deep one in an oxide, this method's HSE06 missed by 0.09 eV on average and by at most 0.42, so close levels or spins may be in the wrong order, and 14 of the 60 came out metastable or at or beyond a band's edge. Against 18 measured binding energies HSE06 missed by 0.21 eV on average and by at most 0.74, nearly always binding too strongly. Other functionals' values weren't checked against measurements. Levels in wide-gap oxides and nitrides are probably less sure, since they move with the share of exact exchange. The large cell moved about 95% of r²SCAN's levels and bindings by 0.09 eV or less, though it tends to move a layered host's further. Searching 61 defects again, with three times the random moves, found a lower state in HSE06 for 5 of them, by 0.2 to 0.5 eV, and at 7 of 183 stable charges.", "definitions": "The two parts are nearest neighbours of their kinds of site, and an interstitial lies beside its partner or on an atom beside it. A binding energy is the separate parts' energy less the pair's, so it's positive where they attract. At a fixed charge the parts share it in the cheapest way that their counted states allow, which may leave a hole (h⁺) or an electron (e⁻) to the crystal. At a given Fermi level each has its own stable charge, and electrons come and go at that level. A neutral defect is the lowest of its neutral state and its charged ones with their carriers given to the crystal, at the band's edge or self-trapped. Each charge has the lowest sites, shape and spin that were found for it, so a level may join states on unlike sites. Levels are thermodynamic. Stable charges, structures and unlabelled values are HSE06's. A level at or just beyond an edge is of a localised state, and may lie inside the real gap, above all where HSE06's is too narrow. Another functional's values are for the same charges, from its own valence band, and may lie outside its own gap. They're left out where no such state was obtained in it, or its lowest isn't counted. A state isn't counted if a carrier has over 30% of its weight spread on the far half of the atoms, so shallow, hydrogen-like levels are missing, and such a donor or acceptor shows as charged across the gap. Nor is one in which the host breaks down at an extreme charge, by joining its anions with more holes than the parts bring or by further atoms leaving their sites, though most that have a milder charge's shape do count, as do most pairs with v_O at +2. Such states weren't searched in full. A state's energy is its cell's less the perfect cell's, with its electrons exchanged at the valence band's top and no reservoir for its atoms. Its nearest atoms are in Å from its middle. An atom's moment is the spin in its share of the cell, which can be a neighbour's dangling bond's. A small v is a vacancy.", "notes_with_values_in_HSE06_unless_they_name_another_method": ["Some of these results are doubtful; see the notes after them."], "band_gap_eV": {"HSE06": 5.69, "PBE0": 6.45, "r2SCAN": 4.59}, "binding_energies": {"at_fixed_charge": [{"reaction": "Al_Hf(+1) + La_Hf(0) → Al_Hf–La_Hf(+1)", "doubt": "Undecided, since in HSE06 it would move by -1.0 eV with the rearranged states that aren't counted.", "binding_eV": {"HSE06": 1.9}}, {"reaction": "Al_Hf(0) + La_Hf(0) → Al_Hf–La_Hf(0)", "doubt": "Undecided, since in HSE06 it would move by -0.7 eV with the rearranged states that aren't counted.", "binding_eV": {"HSE06": 2.1, "PBE0": 2.11, "r2SCAN": 1.76, "r2SCAN_in_the_large_cell": 1.75}}, {"reaction": "Al_Hf(-1) + La_Hf(-1) → Al_Hf–La_Hf(-2)", "binding_eV": {"HSE06": 0.42, "PBE0": 0.42, "r2SCAN": 0.44, "r2SCAN_in_the_large_cell": 0.4}}], "by_fermi_level_in_HSE06": [{"fermi_level": "the host's own trapped hole's", "reaction": "Al_Hf(+1) + La_Hf(+2) + 2 e⁻ → Al_Hf–La_Hf(+1)", "doubt": "Undecided, since in HSE06 it would move by -1.9 eV with the rearranged states that aren't counted.", "binding_eV": {"HSE06": 1.56}}, {"fermi_level": "mid-gap", "reaction": "Al_Hf(-1) + La_Hf(-1) → Al_Hf–La_Hf(-2)", "binding_eV": {"HSE06": 0.42}}, {"fermi_level": "the conduction band's bottom", "reaction": "Al_Hf(-1) + La_Hf(-1) → Al_Hf–La_Hf(-2)", "binding_eV": {"HSE06": 0.42}}], "between_neutral_defects_in_HSE06": {"binding_eV": {"HSE06": 2.1}, "with_their_carriers_in_the_crystal": []}, "further_apart_in_r2SCAN": {"charge": -2, "about": "Some pairings beyond nearest neighbours, on the nearest pair's kinds of site, each relaxed once at its spin, with no search. A negative energy means that it's bound more strongly.", "pairings": [{"sites_apart_Å": 4.54, "energy_above_the_nearest_pair_eV": {"r2SCAN": 0.58}}]}}, "stable_charges_in_HSE06": [1, 0, -2], "charge_transition_levels": [{"transition": "(+1/0)", "above_valence_band_eV": {"HSE06": 0.28, "r2SCAN": -0.39}, "below_conduction_band_in_HSE06_eV": 5.41}, {"transition": "(0/-2)", "above_valence_band_eV": {"HSE06": 1.63, "PBE0": 2.02, "r2SCAN": 0.83, "r2SCAN_in_the_large_cell": 0.86}, "below_conduction_band_in_HSE06_eV": 4.06}], "levels_of_metastable_charges_between": [{"transition": "(0/-1)", "above_valence_band_eV": {"HSE06": 1.7, "r2SCAN": 0.73}, "below_conduction_band_in_HSE06_eV": 3.98}, {"transition": "(-1/-2)", "above_valence_band_eV": {"HSE06": 1.56, "r2SCAN": 0.93}, "below_conduction_band_in_HSE06_eV": 4.13}], "parts_alone": {"Al_Hf": {"stable_charges_in_HSE06": [1, 0, -1], "charge_transition_levels": [{"transition": "(+1/0)", "above_valence_band_eV": {"HSE06": 0.48, "PBE0": 0.86}, "below_conduction_band_in_HSE06_eV": 5.21}, {"transition": "(0/-1)", "above_valence_band_eV": {"HSE06": 0.84, "PBE0": 1.22, "r2SCAN": 0.19, "r2SCAN_in_the_large_cell": 0.19}, "below_conduction_band_in_HSE06_eV": 4.85}]}, "La_Hf": {"stable_charges_in_HSE06": [2, 1, 0, -1], "charge_transition_levels": [{"transition": "(+2/+1)", "above_valence_band_eV": {"HSE06": 0.21, "PBE0": 0.59}, "below_conduction_band_in_HSE06_eV": 5.48}, {"transition": "(+1/0)", "above_valence_band_eV": {"HSE06": 0.35, "PBE0": 0.73}, "below_conduction_band_in_HSE06_eV": 5.34}, {"transition": "(0/-1)", "above_valence_band_eV": {"HSE06": 0.74, "PBE0": 1.12, "r2SCAN": 0.15, "r2SCAN_in_the_large_cell": 0.17}, "below_conduction_band_in_HSE06_eV": 4.95}]}}, "states": [{"method": "HSE06", "charge": 1, "stable_for_fermi_levels_eV": [0.0, 0.28], "net_spin_μB": 1, "structure": "One O lies between the sites, with 1 O at 1.30 Å, 1 Al at 1.95 Å, 1 La at 2.67 Å and 1 Hf at 2.76 Å. One Al lies 0.56 Å from a 7-fold site of Hf, with 5 O at 1.77 to 2.02 Å. One La lies 0.30 Å from a 7-fold site of Hf, with 8 O at 2.21 to 2.96 Å. A 3-fold site of O is empty, 1.46 Å from the O, 2.58 Å from the Al and 1.76 Å from the La. Its largest moments, in μB, are 0.44 on O and 0.42 on O.", "energy_eV": {"HSE06": 24658.504}, "of_which_Kumagai_Oba_correction_eV": -0.121, "nearest_atoms": ["O -0.20 0.87 -0.57", "Al -1.01 -0.74 -1.34", "La 1.34 -0.52 1.10", "O 0.39 1.40 -1.59", "O -1.59 -1.86 -2.58", "O 0.67 -1.32 -1.07", "O -1.86 -1.68 0.02", "O -1.82 0.62 -2.59", "O 0.38 -2.38 1.81", "Hf -1.47 2.05 1.58", "O -0.39 0.94 3.01", "O 2.40 0.89 2.59", "O -2.51 0.97 0.09", "O 3.12 -1.80 0.03", "O 2.77 1.02 -0.15", "O 2.73 -1.78 2.78", "O 0.42 2.90 1.71"], "next_state_found": {"method": "HSE06", "higher_by_eV": {"HSE06": 1.57}, "net_spin_μB": 3, "structure": "One Al lies 0.34 Å from a 7-fold site of Hf, with 5 O at 1.83 to 1.91 Å. One La lies on a 7-fold site of Hf, with 8 O at 2.26 to 3.25 Å. Those two atoms are 3.29 Å apart. Its largest moments, in μB, are 0.82 on O, 0.77 on O, 0.47 on O, 0.46 on O, 0.15 on O and 0.12 on O."}}, {"method": "HSE06", "charge": 0, "stable_for_fermi_levels_eV": [0.28, 1.63], "net_spin_μB": 0, "structure": "One O lies between the sites, with 1 O at 1.45 Å, 1 Al at 1.90 Å, 2 Hf at 2.24 to 2.87 Å and 1 La at 2.84 Å. One Al lies 0.47 Å from a 7-fold site of Hf, with 5 O at 1.80 to 1.98 Å. One La lies 0.36 Å from a 7-fold site of Hf, with 8 O at 2.21 to 3.17 Å. A 3-fold site of O is empty, 1.12 Å from the O, 2.40 Å from the Al and 1.73 Å from the La.", "energy_eV": {"HSE06": 24658.785}, "of_which_Kumagai_Oba_correction_eV": 0, "nearest_atoms": ["O -0.85 -0.05 -0.49", "Al -0.94 -1.55 0.67", "La 1.62 1.23 0.10", "O -2.09 0.02 -1.25", "O 0.73 -2.22 0.68", "O -2.02 -2.68 1.64", "O -0.21 -0.44 2.07", "O -1.67 -2.52 -0.89", "O 0.68 3.13 0.74", "Hf -0.61 1.10 -2.40", "O 2.68 -0.18 1.54", "O 1.06 2.08 -2.03", "O -2.66 -0.02 1.46", "O 3.05 -0.22 -1.22", "O 3.03 2.50 1.71", "O 3.46 2.57 -1.03", "O -1.61 2.57 -1.00", "O 0.60 -0.48 -2.88", "Hf -3.21 1.47 0.07"], "next_state_found": {"method": "HSE06", "higher_by_eV": {"HSE06": 0.1}, "net_spin_μB": 0, "structure": "One O lies between the sites, with 1 O at 1.45 Å, 1 Al at 1.94 Å, 1 Hf at 2.20 Å and 1 La at 2.80 Å. One Al lies 0.62 Å from a 7-fold site of Hf, with 5 O at 1.79 to 1.96 Å. One La lies 0.39 Å from a 7-fold site of Hf, with 8 O at 2.21 to 2.98 Å. A 3-fold site of O is empty, 1.26 Å from the O, 2.60 Å from the Al and 1.67 Å from the La."}}, {"method": "HSE06", "charge": -1, "stable_for_fermi_levels_eV": null, "net_spin_μB": 1, "structure": "One Al lies 0.34 Å from a 7-fold site of Hf, with 6 O at 1.84 to 2.22 Å. One La lies 0.35 Å from a 7-fold site of Hf, with 8 O at 2.23 to 3.26 Å. Those two atoms are 3.73 Å apart. Its largest moments, in μB, are 0.48 on O and 0.47 on O.", "energy_eV": {"HSE06": 24660.488}, "of_which_Kumagai_Oba_correction_eV": 0.29}, {"method": "HSE06", "charge": -2, "stable_for_fermi_levels_eV": [1.63, 5.69], "net_spin_μB": 0, "structure": "One Al lies on a 7-fold site of Hf, with 6 O at 1.83 to 2.15 Å. One La lies 0.31 Å from a 7-fold site of Hf, with 7 O at 2.25 to 2.54 Å. Those two atoms are 3.68 Å apart.", "energy_eV": {"HSE06": 24662.045}, "of_which_Kumagai_Oba_correction_eV": 0.77, "nearest_atoms": ["Al -1.29 -1.29 0.26", "La 1.29 1.29 -0.26", "O -0.63 0.11 -0.73", "O 0.32 -2.23 0.40", "O -0.59 -0.46 1.90", "O -2.39 -2.64 1.27", "O -2.05 -2.42 -1.26", "O -2.90 -0.08 1.00", "O 0.31 3.20 0.41", "O 2.31 -0.16 1.21", "O 0.64 2.13 -2.36", "O 2.71 -0.21 -1.59", "O 2.68 2.57 1.39", "O 3.12 2.62 -1.40", "O -2.85 0.14 -1.84"], "next_state_found": {"method": "HSE06", "higher_by_eV": {"HSE06": 0.22}, "net_spin_μB": 0, "structure": "One Al lies 0.44 Å from a 7-fold site of Hf, with 5 O at 1.80 to 2.06 Å. One La lies 0.31 Å from a 7-fold site of Hf, with 8 O at 2.24 to 3.12 Å. Those two atoms are 3.19 Å apart."}}, {"method": "HSE06", "charge": -4, "stable_for_fermi_levels_eV": null, "net_spin_μB": 0, "structure": "One Al lies on a 7-fold site of Hf, with 6 O at 1.83 to 2.09 Å. One La lies 0.37 Å from a 7-fold site of Hf, with 8 O at 2.25 to 3.03 Å. Those two atoms are 3.59 Å apart.", "energy_eV": {"HSE06": 24674.135}, "of_which_Kumagai_Oba_correction_eV": 2.138}], "search": {"charges_tried": [-6, -5, -4, -3, -2, -1, 0, 1], "r2SCAN_relaxations_in_the_small_cell": 481, "r2SCAN_relaxations_in_the_main_cell": 40, "HSE06_relaxations": 27}, "host_crystal": {"lattice": "relaxed in r²SCAN", "primitive_cell_Å": ["5.1140 0.0000 -0.0063", "0.0000 5.1815 0.0000", "-0.8642 0.0000 5.2243"], "atoms_Å": ["Hf 0.8923 0.2168 1.5230", "Hf 3.3574 4.9648 3.6950", "Hf 3.7896 2.8075 1.0828", "Hf 0.4602 2.3740 4.1351", "O -0.1845 3.8465 2.7241", "O 4.4343 1.3350 2.4938", "O 4.0022 1.2557 5.1060", "O 0.2476 3.9258 0.1120", "O 1.6318 0.8613 3.4243", "O 2.6180 4.3202 1.7937", "O 2.1859 3.4521 4.4058", "O 2.0639 1.7294 0.8121"], "static_permittivity_in_r2SCAN_xx_yy_zz": [19.8, 18.3, 15.0], "supercells": {"small": {"atoms": 96, "nearest_image_Å": 10.6}, "main": {"atoms": 144, "nearest_image_Å": 12.4, "matrix": [[-1, 2, -1], [1, 2, 1], [2, -1, -1]], "k_point": [0.23, -0.23, -0.208]}, "large": {"atoms": 288, "nearest_image_Å": 15.9}}}, "notes_on_the_results": {"notes_with_values_in_HSE06_unless_they_name_another_method": ["Al_Hf–La_Hf(+1) has more of the host's atoms off their sites than at -2, so its further carriers may be held by the rearranged host as much as by the defect.", "Al_Hf–La_Hf(+1) wasn't searched in full, and its shape wasn't carried to further charges.", "Al_Hf–La_Hf(0) has more of the host's atoms off their sites than at -2, so its further carriers may be held by the rearranged host as much as by the defect.", "Al_Hf(+1) has a state in which atoms of the host have joined or left their sites to take the further holes, which isn't counted. It would lie under the less positive charges for a Fermi level below 1.15 eV. The state that is given lies 0.98 eV above it.", "Al_Hf(+2) has a state in which atoms of the host have joined or left their sites to take the further holes, which isn't counted. It would lie under the less positive charges for a Fermi level below 0.94 eV.", "La_Hf(+1) has a state in which atoms of the host have joined or left their sites to take the further holes, which isn't counted. It would lie under the less positive charges for a Fermi level below 0.79 eV. The state that is given lies 0.49 eV above it.", "La_Hf(+2) has a state in which atoms of the host have joined or left their sites to take the further holes, which isn't counted. It would lie under the less positive charges for a Fermi level below 0.55 eV. The state that is given lies 0.54 eV above it.", "In HSE06 the host traps a hole by itself, 0.10 eV from the band's edge, so a further one that a defect holds no more than 0.05 eV deeper isn't counted."]}, "run_times": ["search of many r²SCAN relaxations, four at a time, in the small cell, 10 runs (96 atoms): 1,937 to 4,184 s each on 16 vCPUs (AMD EPYC).", "r²SCAN relaxation, in the main cell, 42 runs: 75 to 1,014 s each on 8 vCPUs (AMD EPYC, Intel Xeon).", "HSE06 band edges, in the primitive cell (12 atoms): 17 s on 32 vCPUs (AMD EPYC).", "r²SCAN band edges, in the primitive cell, 2 runs (12 atoms): 8 to 42 s each on 32 vCPUs (AMD EPYC).", "HSE06 relaxation, in the main cell, 28 runs: 7 to 38 s each on one H100.", "r²SCAN relaxation, in the large cell: 94 s on 32 vCPUs (AMD EPYC).", "r²SCAN relaxation, in the large cell, 2 runs: 7 to 9 s each on one H100.", "PBE0 relaxation, in the main cell, 3 runs: 6 to 7 s each on one H100.", "PBE0 band edges, in the primitive cell (12 atoms): 15 s on 32 vCPUs (AMD EPYC)."]}